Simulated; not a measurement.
{"formula": "Sr2MgPd3Sb4", "space_group": "P-4m2", "property": "band gap", "method": {"name": "HSE06, without phonons or spin–orbit coupling, but for the values that name the coupling", "program": "dft", "known_error": "In our tests HSE06 closed several narrow gaps, of up to 0.3 eV, and an optical one of 0.75 eV. A zero can also be false where the real crystal has a lower symmetry."}, "structure": {"cell": {"a": 4.607, "c": 11.438}, "sites": [["Sr", "2g", 0, 0.5, 0.2554], ["Mg", "1a", 0, 0, 0], ["Pd", "1b", 0.5, 0.5, 0], ["Pd", "2g", 0, 0.5, 0.6245], ["Sb", "1c", 0.5, 0.5, 0.5], ["Sb", "1d", 0, 0, 0.5], ["Sb", "2g", 0, 0.5, 0.858]], "relaxed_in": "r²SCAN", "starting_structure": "a calculated one from the Alexandria database"}, "values": {"band_gap_eV": 0.0, "band_gap_with_spin_orbit_eV": 0.0}, "ground_state": {"method": "r²SCAN", "program": "dft", "energy_above_hull_meV_per_atom": 33, "band_gap_eV": 0.0, "band_gap_with_spin_orbit_eV": 0.0, "magnetic_order": "none"}, "notes_on_the_results": {"notes": ["When HSE06 is made self-consistent with spin–orbit coupling, there is still no gap."]}, "run_times": {"this_property": ["HSE06 single point with band energies (10 atoms, 64 k-points, bands at 4 k-points): 36 s on 16 vCPUs (AMD EPYC).", "r²SCAN+SOC single point with band energies (10 atoms, 100 k-points, with a search for the band edges over many further k-points): 17 s on 16 vCPUs (AMD EPYC).", "HSE06+SOC single point with band energies (10 atoms, 64 k-points, bands at 1 k-point): 2.1 min on 32 vCPUs (AMD EPYC).", "Together these used 82 vCPU-minutes."]}}